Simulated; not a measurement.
{"formula": "Cs2ZrBr4Cl2", "space_group": "C2/m", "property": "relaxed structure and formation energy", "method": {"name": "r²SCAN+rVV10", "program": "dft"}, "notes": ["The hull is built from a list of measured and predicted phases of these elements, in the same method. Most of those were relaxed by a learned potential and then loosely by DFT, which in a few left the potential's cell as it was.", "In our tests the cohesive energies of 22 transition metals missed by 0.4 eV per atom on average, and a compound carries its elements' errors in proportion.", "The formation energy is relative to bcc Cs, ω-Zr (lower in r²SCAN+rVV10 than its usual form), solid Br₂ and Cl₂ molecules.", "Our list of phases has no other structure of this formula, so none was compared.", "The gap of a halide in r²SCAN+rVV10 is typically 25 to 35% too narrow, by our tests."], "values": {"formation_energy_eV_per_atom": -2.069, "energy_above_hull_meV_per_atom": 16, "cohesive_energy_eV_per_atom": 3.86, "band_gap_eV": 3.2, "gap_is_direct": false, "least_direct_gap_eV": 3.23, "density_g_per_cm3": 4.17, "volume_Å3_per_atom": 33.11, "magnetic_order": "none", "dimensions_of_bonding": 3, "is_polar": false, "nearest_neighbours_Å": {"Zr–Cl": 2.47, "Zr–Br": 2.64, "Cs–Br": 3.69}, "neighbours": {"Cs": "8 Br at 3.69 to 3.79 Å and 4 Cl (1 at 3.76, 2 at 3.77 and 1 at 3.83 Å) [CsBr₈Cl₄ anticuboctahedron]", "Zr": "2 Cl at 2.47 Å and 4 Br at 2.64 Å [ZrCl₂Br₄ octahedron]", "Br": "1 Zr at 2.64 Å and 4 Cs at 3.69 to 3.79 Å", "Cl": "1 Zr at 2.47 Å and 4 Cs (1 at 3.76, 2 at 3.77 and 1 at 3.83 Å)"}, "lowest_mixture_of_other_formulas": [{"formula": "Cs2ZrBr6", "space_group": "Fm-3m", "share_of_atoms": 0.667, "formation_energy_eV_per_atom": -1.925, "structure_is_by_analogy": true}, {"formula": "Cs2ZrCl6", "space_group": "Fm-3m", "share_of_atoms": 0.333, "formation_energy_eV_per_atom": -2.402, "structure_is_from": "the Materials Project"}], "energy_above_that_mixture_meV_per_atom": 16}, "structure": {"cell": {"a": 12.853, "b": 7.536, "c": 6.154, "beta": 88.54}, "sites": [["Cs", "4i", 0.3313, 0, 0.2614], ["Zr", "2a", 0, 0, 0], ["Br", "8j", 0.0849, 0.2489, 0.2385], ["Cl", "4i", 0.1579, 0, 0.7638]], "relaxed_in": "r²SCAN+rVV10", "before_relaxation": {"source": "a calculated one from the Alexandria database", "space_group": "C2/m", "cell": {"a": 13.455, "b": 7.708, "c": 6.638, "beta": 95.73}, "sites": [["Cs", "4i", 0.3394, 0, 0.2355], ["Zr", "2a", 0, 0, 0], ["Br", "8j", 0.0877, 0.2449, 0.2392], ["Cl", "4i", 0.1473, 0, 0.8032]]}}, "notes_on_the_results": {"notes": ["DFT reaches this structure both by itself and after a learned potential has taken the relaxation's first steps. No distortion of lower symmetry was looked for, except any that an order of spins or orbitals brings, so the crystal may be unstable against one.", "No moments survive from a start with parallel spins.", "The band gap is indirect, from a point near k = (0.81, 0, 0.3) to the zone-boundary point k = (1, 0, 0.5). At their nearest, the two edges' k-points lie 0.22 Å⁻¹ apart. The least direct gap lies at a point near k = (0.93, 0, −0.35). Here k is in the reciprocal axes of the conventional cell."], "on_the_method": {"known_error": "On compounds with a large volume per atom in our tests, it missed measured formation enthalpies by 0.06 eV per atom and volumes by 1.7% on average. Its competing phases and elements may have used any of our builds. Put on one zero, their energies agreed within 0.13 meV per atom in nine of ten, but about one magnetic run in fifty ended in another state."}}, "run_times": {"relaxation_and_ground_state": ["The learned potential PET-MAD, first guess at the structure, which DFT may not use (9 atoms): 11 s on 4 vCPUs (AMD EPYC).", "r²SCAN+rVV10 single point, 3 runs (9 atoms): from 24 s to 26 s (both of those: 30 k-points, spin-polarised) on 4 vCPUs (Intel Xeon), summing to 74 s.", "r²SCAN+rVV10 relaxation, 3 runs (9 atoms): from 14 s (24 k-points, 2 steps) to 17 s (30 k-points, 5 steps) on 4 vCPUs (Intel Xeon), summing to 47 s.", "r²SCAN+rVV10 single point with band energies (9 atoms, 30 k-points, bands at 79 k-points): 16 s on 16 vCPUs (Intel Xeon).", "r²SCAN+rVV10 single point with band energies, 2 runs (9 atoms, 30 k-points): 16 s (bands at 20 k-points) and 35 s (bands at 45 k-points) on 4 vCPUs (Intel Xeon).", "Together these used 16 vCPU-minutes."]}}